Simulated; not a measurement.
{"formula": "In2CrF6", "space_group": "P-1", "property": "refractive index and optical absorption", "method": {"name": "r²SCAN+U by independent particles, moved to HSE06's gap, without excitons, local fields, phonons or spin–orbit coupling", "program": "dft", "known_error": "We have no test on magnets, and in our tests on 54 other crystals with direct gaps over 1.2 eV, it missed the refractive index measured below the gap by 3% on average."}, "notes": ["In a magnet one shift for all transitions is crude, and those within an ion's own shell, which colour many such crystals, are missing.", "Spin–orbit coupling, which is left out, may change the gap and this spectrum.", "The onsets share the error of HSE06's gap. In our tests on 44 magnetic insulators of 3d metals, HSE06 missed the measured gap, mostly an edge of absorption, by 0.7 eV on average, and was usually too wide.", "The remaining notes are on the crystal's structure and ground state.", "In our tests on five chlorides and bromides, the gap in r²SCAN with a U was up to 1.5 eV too narrow. We have tested no fluoride, whose gap may be several eV too narrow.", "r²SCAN+U can choose the wrong magnetic order, or give one to a crystal that really has none."], "structure": {"cell": {"a": 5.263, "b": 5.101, "c": 5.265, "alpha": 102.16, "beta": 95.75, "gamma": 85.65}, "sites": [["In", "2i", 0.3381, 0.3259, 0.5509], ["Cr", "1a", 0, 0, 0], ["F", "2i", 0.0373, 0.7324, 0.6607], ["F", "2i", 0.1711, 0.2736, 0.8737], ["F", "2i", 0.3687, 0.9448, 0.2792]], "relaxed_in": "r²SCAN+U (U = 1 eV on Cr)", "starting_structure": "a calculated one from the Alexandria database"}, "values": {"refractive_index_at_long_wavelengths": 1.69, "electronic_permittivity": 2.85, "refractive_index_at_589_nm": 1.75, "refractive_index_at_589_nm_by_polarisation": {"at 47° from c": 1.65, "at 33° from a": 1.76, "at 34° from b": 1.82}, "birefringence_at_long_wavelengths": 0.122, "birefringence_at_589_nm": 0.168, "abbe_number": null, "onset_of_direct_absorption_at_1_per_μm_eV": 2.7, "onset_above_band_gap_eV": 0.2, "onset_of_direct_absorption_at_10_per_μm_eV": 5.11, "direct_absorption_at_589_nm_per_μm": 0, "efficiency_of_an_ideal_solar_cell_0.5_μm_thick_by_direct_absorption_percent": 7.7}, "ground_state": {"method": "r²SCAN+U", "program": "dft", "energy_above_hull_meV_per_atom": 48, "magnetic_order": "antiferromagnetic"}, "notes_on_the_results": {"notes": ["Every transition is moved up by 1.29 eV, which makes the least direct gap 2.68 eV, as in HSE06. The band gap in HSE06 is 2.51 eV, and without phonons nothing is absorbed between the two.", "The transition across r²SCAN+U's least direct gap is forbidden or nearly so: its Kane energy 2|p|²/m is under 0.01 eV. The first transition at that point whose mean Kane energy is 1 eV or more lies 2.21 eV higher.", "Some polarisation reaches 1 per μm at 2.68 eV, and at 3.12 eV all of them do, a spread of 0.44 eV. The first polarisation lies at 37° from b and the last at 49° from c, 86° apart.", "Up to 10 eV, the mean ε₂, smoothed by 0.1 eV, has peaks of 0.80 at 3.0 eV, 2.4 at 5.7 eV, 2.2 at 7.3 eV and 2.0 at 8.3 eV.", "The mean index rises by 0.0859 from 656 to 486 nm, for an Abbe number of 8.7, which doesn't count, since the crystal absorbs at or near those wavelengths.", "Sunlight (AM1.5G) offers 6.1 mA/cm² above the band gap of 2.51 eV, of which a film 500 nm thick on a mirror, with no reflection at its front, absorbs 3.8 by direct transitions. With only the radiative loss of a perfect absorber with that gap, a film's efficiency would be 7.7%."]}, "run_times": {"this_property": ["HSE06 single point with band energies (18 atoms, 30 k-points, bands at 6 k-points, spin-polarised): 45 s on 16 vCPUs (AMD EPYC).", "r²SCAN+U single point with independent-particle optics (18 atoms, 160 k-points, 80-point k-mesh for the optics, 150 bands, k·p interpolation between the k-points, spin-polarised): 63 s on 16 vCPUs (AMD EPYC).", "r²SCAN+U single point with independent-particle optics (18 atoms, 160 k-points, 1 k-point for the optics, 34 empty bands, spin-polarised): 33 s on 16 vCPUs (AMD EPYC).", "Together these used 38 vCPU-minutes."]}}